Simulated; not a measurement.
{"formula": "Sr2InGa2", "space_group": "P4/mbm", "property": "Bader charges", "method": {"name": "r²SCAN, with Bader's analysis of the density", "program": "our DFT code", "known_error": "In our tests on over 100 crystals, our DFT code's and VASP's mean charges of an element differed by 0.01 e in the median, and by about 0.3 e at most, in perchlorates, where our DFT code's match a calculation with all the electrons."}, "notes": ["A Bader charge is not an oxidation state: in a salt it's usually smaller, and in an alloy it also counts how the atoms share the space.", "Our own script averages the atoms' charges, and gives any maximum of the density on a bond between two like atoms of a non-metal or metalloid to those atoms.", "Electrons between the atoms, as in an electride, count as an atom's unless the density has a maximum there."], "structure": {"cell": {"a": 7.516, "c": 5.001}, "sites": [["Sr", "4g", 0.1818, 0.6818, 0], ["In", "2b", 0, 0, 0.5], ["Ga", "4h", 0.3799, 0.8799, 0.5]], "relaxed_in": "r²SCAN", "starting_structure": "a calculated one from the Alexandria database"}, "values": {"mean_charges_e": {"Sr": 1.29, "In": -0.75, "Ga": -0.91}, "mean_basin_volumes_Å3": {"Sr": 21.4, "In": 37.6, "Ga": 30.5}}, "ground_state": {"method": "r²SCAN", "program": "our DFT code", "energy_above_hull_meV_per_atom": 138, "magnetic_order": "none"}, "run_times": {"this_property": ["Our DFT code, r²SCAN single point with Bader charges (10 atoms, 300 k-points): 42 s on 4 vCPUs (Intel Xeon)."]}}